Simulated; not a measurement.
{"formula": "Pd6Ga2B", "space_group": "Fm-3m", "property": "Bader charges", "method": {"name": "r²SCAN, with Bader's analysis of the density", "program": "our DFT code", "known_error": "In our tests on over 100 crystals, our DFT code's and VASP's mean charges of an element differed by 0.01 e in the median, and by about 0.3 e at most, in perchlorates, where our DFT code's match a calculation with all the electrons."}, "notes": ["A Bader charge is not an oxidation state: in a salt it's usually smaller, and in an alloy it also counts how the atoms share the space.", "Our own script averages the atoms' charges, and gives any maximum of the density on a bond between two like atoms of a non-metal or metalloid to those atoms.", "Electrons between the atoms, as in an electride, count as an atom's unless the density has a maximum there."], "structure": {"cell": {"a": 7.99}, "sites": [["Pd", "24e", 0.2553, 0, 0], ["Ga", "8c", 0.25, 0.25, 0.25], ["B", "4a", 0, 0, 0]], "relaxed_in": "r²SCAN", "starting_structure": "a calculated one from the Alexandria database"}, "values": {"mean_charges_e": {"Pd": -0.27, "Ga": 0.62, "B": 0.4}, "mean_basin_volumes_Å3": {"Pd": 16.0, "Ga": 13.2, "B": 5.3}}, "ground_state": {"method": "r²SCAN", "program": "our DFT code", "energy_above_hull_meV_per_atom": 75, "magnetic_order": "none"}, "run_times": {"this_property": ["Our DFT code, r²SCAN single point with Bader charges (9 atoms, 9×9×9 k-mesh): 15 s on 4 vCPUs (AMD EPYC)."]}}